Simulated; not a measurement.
{"formula": "C17H13BrN4O2", "space_group": "P-1", "property": "Bader charges", "method": {"name": "r²SCAN+rVV10, with Bader's analysis of the density", "program": "our DFT code", "known_error": "In our tests on over 100 crystals, our DFT code's and VASP's mean charges of an element differed by 0.01 e in the median, and by about 0.3 e at most, in perchlorates, where our DFT code's match a calculation with all the electrons."}, "notes": ["Sites are numbered by element in the order of the structure's list, and are given only where an element's atoms differ by 0.05 e or more.", "A Bader charge is not an oxidation state: in a salt it's usually smaller, and in an alloy it also counts how the atoms share the space.", "Our own script averages the atoms' charges, and gives any maximum of the density on a bond between two like atoms of a non-metal or metalloid to those atoms.", "The remaining notes are on the crystal's structure and ground state.", "In a crystal of molecules, the gap in r²SCAN+rVV10 was typically 35 to 45% narrower than by G₀W₀ in our tests."], "values": {"mean_charges_e": {"C": 0.39, "H": 0.09, "O": -1.23, "N": -1.29, "Br": -0.07}, "charges_of_unlike_sites_e": {"C1": 0.01, "C2": -0.02, "C3": 1.06, "C4": 1.45, "C5": 0.0, "C6": 0.59, "C7": 0.0, "C8": -0.14, "C9": 0.3, "C10": 1.95, "C11": 0.0, "C12": -0.01, "C13": -0.04, "C14": -0.01, "C15": 0.31, "C16": 0.96, "C17": 0.11, "H1": 0.06, "H2": 0.08, "H3": 0.09, "H4": 0.09, "H5": 0.09, "H6": 0.06, "H7": 0.07, "H8": 0.08, "H9": 0.09, "H10": 0.13, "H11": 0.15, "H12": 0.1, "H13": 0.08}, "mean_basin_volumes_Å3": {"C": 9.0, "H": 6.1, "O": 16.9, "N": 14.9, "Br": 34.3}}, "structure": {"cell": {"a": 8.282, "b": 8.468, "c": 11.973, "alpha": 93.16, "beta": 107.04, "gamma": 113.3}, "sites": [["C", "2i", 0.0409, 0.3522, 0.4409], ["C", "2i", 0.0419, 0.2597, 0.5328], ["C", "2i", 0.0622, 1.0011, 0.8112], ["C", "2i", 0.0553, 0.23, 0.0767], ["C", "2i", 0.0866, 0.1475, 0.1794], ["C", "2i", 0.1152, 0.9759, 0.3687], ["C", "2i", 0.1208, 0.8818, 0.4684], ["C", "2i", 0.1249, 0.7, 0.6546], ["C", "2i", 0.1612, 0.7658, 0.1087], ["C", "2i", 0.2697, 1.0021, 1.002], ["C", "2i", 0.2589, 0.2079, 0.2726], ["C", "2i", 0.2729, 0.121, 0.3667], ["C", "2i", 0.2848, 0.9315, 0.5663], ["C", "2i", 0.2876, 0.8422, 0.66], ["C", "2i", 0.3849, 0.2297, 0.8914], ["C", "2i", 0.4144, 0.5275, 0.3136], ["C", "2i", 0.4299, 0.3693, 0.2769], ["H", "2i", 0.0581, 0.7481, 0.1517], ["H", "2i", 0.1658, 0.4638, 0.4428], ["H", "2i", 0.1695, 0.296, 0.6077], ["H", "2i", 0.1514, 0.6375, 0.0779], ["H", "2i", 0.3005, 0.8482, 0.1706], ["H", "2i", 0.3467, 0.3388, 0.8946], ["H", "2i", 0.4059, 0.208, 0.8074], ["H", "2i", 0.4048, 0.1692, 0.4395], ["H", "2i", 0.4126, 0.0429, 0.5727], ["H", "2i", 0.4133, 0.8839, 0.7371], ["H", "2i", 0.4498, 0.3712, 0.1908], ["H", "2i", 0.5105, 0.2567, 0.966], ["H", "2i", 0.4462, 0.6304, 0.6573], ["O", "2i", 0.1739, 0.3611, 0.0605], ["O", "2i", 0.42, 0.0709, 0.0832], ["N", "2i", 0.0491, 0.0833, 0.7201], ["N", "2i", 0.1239, 0.8509, 0.0075], ["N", "2i", 0.2346, 0.071, 0.9007], ["N", "2i", 0.4018, 0.6508, 0.3478], ["Br", "2i", 0.1298, 0.5716, 0.7797]], "relaxed_in": "r²SCAN+rVV10", "starting_structure": "a measured one from the Crystallography Open Database"}, "ground_state": {"method": "r²SCAN+rVV10", "program": "our DFT code", "energy_above_hull_meV_per_atom": 242, "magnetic_order": "none"}, "notes_on_the_results": {"notes": ["The remaining notes are on the crystal's structure and ground state.", "Its volume ends 8% smaller than in the measured structure from which it began. The calculation leaves out thermal and zero-point expansion."]}, "run_times": {"this_property": ["Our DFT code, r²SCAN+rVV10 single point with Bader charges (74 atoms, 60 k-points): 76 s on 16 vCPUs (Intel Xeon)."]}}